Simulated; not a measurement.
{"formula": "AgTe", "space_group": "Pnma", "property": "relaxed structure and ground state", "method": {"name": "rVV10", "program": "VASP 6.6.1", "in_general": "The crystal is relaxed with density functional theory in VASP, a plane-wave PAW code, using rVV10, a nonlocal van der Waals functional, with spin. DFT starts from a learned potential's guess (PET-MAD or PET-OMat) where that lies near the starting structure, and from the starting structure too where the guess goes far. A few collinear magnetic orders are tried wherever a moment survives, and the relaxation keeps the starting symmetry unless such an order lowers it. All this is at 0 K, for perfectly ordered crystals, without zero-point energy, spin–orbit coupling or a Hubbard U. VASP gives the energies, forces and stresses, and our own optimiser moves the atoms and the cell, with the stress corrected for the finite cutoff.", "caveats": ["Spin–orbit coupling, which is left out, may narrow or close this gap. In our tests on 257 tellurides, pooled over methods from PBE and r²SCAN to hybrids and G₀W₀, it took 0.2 eV off the gap in the median, and up to 0.6."]}, "values": {"volume_Å3_per_atom": 27.74, "density_g_per_cm3": 7.05, "formation_energy_eV_per_atom": -0.002, "band_gap_eV": 0.37, "least_direct_gap_eV": 0.42, "magnetic_order": "none"}, "structure": {"cell": {"a": 20.332, "b": 9.079, "c": 4.809}, "sites": [["Ag", "4c", 0.0616, 0.25, 0.248], ["Ag", "4c", 0.3373, 0.25, 0.2093], ["Ag", "8d", 0.0689, -0.0159, 0.5948], ["Te", "4c", 0.2393, 0.25, 0.7905], ["Te", "4c", 0.4814, 0.25, 0.7676], ["Te", "8d", 0.1568, 0.0221, 0.0491]], "relaxed_in": "rVV10", "starting_structure": "a measured one from the Crystallography Open Database", "before_relaxation": {"space_group": "Pnma", "cell": {"a": 20.1, "b": 8.882, "c": 4.614}, "sites": [["Ag", "4c", 0.0513, 0.25, 0.1669], ["Ag", "4c", 0.3442, 0.25, 0.2433], ["Ag", "8d", 0.0656, 0.0201, 0.6499], ["Te", "4c", 0.2368, 0.25, 0.851], ["Te", "4c", 0.4664, 0.25, 0.8417], ["Te", "8d", 0.1578, 0.0228, 0.0999]]}}, "measured": ["Measured at an unlisted temperature: a = 20.100 Å, b = 8.882 Å and c = 4.614 Å (Bindi et al., American Mineralogist 89, 1043, 2004; COD 9003495). The relaxed volume is 7.8% larger. In the measured cell, the relaxed fractional coordinates put the farthest atom 0.46 Å from its measured place. One Ag atom's 6 nearest Ag in the measured crystal lie at a mean of 3.22 Å, and in the relaxed one the same atoms lie at a mean of 3.46 Å. Either the calculation or the measurement may be at fault, since published coordinates are often much less sure than the cell."], "notes_on_the_results": {"notes": ["Relaxed AgTe: space group Pnma, 32 atoms in the primitive cell, 27.74 Å³ per atom, 7.05 g/cm³", "Neighbours: Ag1 has 4 Te (1 at 2.84, 1 at 2.97 and 2 at 2.99 Å) and 4 Ag (2 at 2.94 and 2 at 3.48 Å). Ag2 has 4 Te (1 at 2.83, 2 at 2.96 and 1 at 3.43 Å) and 2 Ag at 2.91 Å [AgTe₄, all to one side, with angles of 65, 100, 113 and 115°; 1 more Te at 3.62 Å]. Ag3 has 4 Te at 2.83 to 3.19 Å and 4 Ag (3 at 2.91 to 2.96 and 1 at 3.48 Å). Te1 has 2 Ag at 2.83 and 3.43 Å and 2 Te at 2.94 Å. Te2 has 6 Ag at 2.83 to 3.07 Å. Te3 has 4 Ag at 2.84 to 3.19 Å and 1 Te at 2.94 Å.", "DFT ends in this structure from a learned potential's guess, which lay near the starting structure.", "Formation energy: −0.002 eV per atom, from fcc Ag (space group Fm-3m) and trigonal Te (space group P3_121).", "Magnetism: no moments survive from a start with parallel spins.", "Band gap (rVV10): 0.37 eV, indirect, from a point near k = (0, 0, 0.33) to the zone-boundary point k = (0, 0.5, 0.5). The least direct gap is 0.42 eV, at Γ. Spin–orbit coupling, which is left out, may narrow or close this gap. In our tests on 257 tellurides, pooled over methods from PBE and r²SCAN to hybrids and G₀W₀, it took 0.2 eV off the gap in the median, and up to 0.6. Here k is in the reciprocal axes of the conventional cell."]}, "run_times": {"this_calculation": ["The learned potential PET-MAD, first guess at the structure, which DFT may not use (32 atoms): 17 s on 4 vCPUs (Intel Xeon).", "VASP, rVV10 single point, 3 runs (32 atoms): from 6.8 min (24 k-points) to 11 min (48 k-points) on 32 vCPUs, summing to 26 min.", "The learned potential PET-OMat, finite-difference Hessian to precondition DFT's relaxation (32 atoms): 9 s on 4 vCPUs (Intel Xeon).", "VASP, rVV10 relaxation (32 atoms, 12 k-points, 9 steps): 38 min on 32 vCPUs (AMD EPYC).", "VASP, rVV10 single point with band energies (32 atoms, 24 k-points, bands at 85 k-points): 21 min on 32 vCPUs (AMD EPYC).", "Together these used 45 vCPU-hours."]}}